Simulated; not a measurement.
{"formula": "LaY3Ru", "space_group": "Cm", "property": "Mössbauer parameters", "of": {"nucleus": "99Ru"}, "method": {"name": "r²SCAN", "program": "dft", "known_error": "These runs use the DFT code's usual PAW data, as the ground state did."}, "notes": ["The parameters are for atoms at rest. Velocities are for the γ ray of 89.4 keV. The coupling is eQVzz, for the excited level's tabulated quadrupole moment Q of +231 mb (Stone, IAEA, INDC(NDS)-0833, 2021). A site's number counts its element's sites in the structure's order.", "The hyperfine field rests on the calculated magnetic order, leaves out its orbital and dipolar parts, which can be as large, and isn't given as a value. In our tests on two oxides, with parallel spins, it was 0.9 and 2.9 times the measured one.", "The isomer shift is against Ru metal, from the density at the nucleus by a straight line that is fitted to the measured shifts of 11 sites. Four of those are complex ions, which we calculated in salts of our own choice. We haven't compared this nucleus's calculated couplings with measured ones.", "The gradients are those of the magnetic state, whose order, uneven filling of the orbitals or slight distortion can give a site a gradient or an asymmetry that the structure's symmetry forbids."], "caution": "The crystal's structure or ground state is in some doubt; see the notes after the results.", "values": {"sites": {"Ru1": {"isomer_shift_mm_per_s": 0.16, "quadrupole_coupling_mm_per_s": -0.65, "Vzz_1e21_V_per_m2": -8.33, "asymmetry": 0.47, "Vzz_axis": "towards a neighbouring Y", "contact_hyperfine_field_T": null}, "Ru2": {"isomer_shift_mm_per_s": 0.2, "quadrupole_coupling_mm_per_s": -0.36, "Vzz_1e21_V_per_m2": -4.63, "asymmetry": 0.43, "Vzz_axis": "at 72° to its shortest bond (to Y)", "contact_hyperfine_field_T": null}}, "mean_isomer_shift_mm_per_s": 0.18}, "structure": {"cell": {"a": 12.226, "b": 3.93, "c": 13.228, "beta": 112.29}, "sites": [["La", "2a", 0, 0, 0], ["La", "2a", 0.0979, 0, 0.2818], ["Y", "2a", 0.1038, 0, 0.6116], ["Y", "2a", 0.2323, 0, 0.8831], ["Y", "2a", 0.4197, 0, 0.3756], ["Y", "2a", 0.4429, 0, 0.7464], ["Y", "2a", 0.7767, 0, 0.1364], ["Y", "2a", 0.7803, 0, 0.516], ["Ru", "2a", 0.4246, 0, 0.1069], ["Ru", "2a", 0.7764, 0, 0.7353]], "relaxed_in": "r²SCAN", "starting_structure": "a calculated one from the Open Quantum Materials Database"}, "ground_state": {"method": "r²SCAN", "program": "dft", "energy_above_hull_meV_per_atom": 65, "magnetic_order": "ferromagnetic", "kind_of_order_is_decided_in_this_method": false}, "notes_on_the_results": {"notes": ["At Ru1 the calculation gives a contact hyperfine field of size 2.8 T.", "At Ru2 the calculation gives a contact hyperfine field of size 0.6 T.", "The remaining notes are on the crystal's structure and ground state.", "The magnetic order is undecided, since the lowest states are too close to rank with confidence. DFT often gives a metal weak moments that the real one lacks, so this one's may not be real."]}, "run_times": {"this_property": ["r²SCAN single point with electric field gradients (10 atoms, 1,470 k-points, spin-polarised): 32 min on 16 vCPUs (Intel Xeon).", "r²SCAN single point with electric field gradients on a coarser k-mesh as a check (10 atoms, 735 k-points, spin-polarised): 14 min on 16 vCPUs (Intel Xeon).", "Together these used 12 vCPU-hours."]}}